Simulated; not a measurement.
{"material": "amorphous Ge₅Te₅₂S₄₃", "nominal_atomic_percent": {"Ge": 5.0, "S": 43.0, "Te": 52.0}, "how_its_cells_were_made": "A learned potential (a NEP) cooled 6 melts of about 100 atoms (starting temperature 1200 K) at 0.7 K/ps, under 0.3 GPa, and another, PET-MAD, annealed them. VASP, in r²SCAN+rVV10 without spin, then relaxed each glass's atoms and volume at 0 K. The melts were cooled under a load, which was chosen to bring six trial glasses near their measured densities. So fast a quench leaves more disorder than a real glass has, and the composition may really crystallise or unmix.", "cell": "Number 6 of 6. One cell's values scatter about the glass's.", "atoms_in_the_cell": {"Ge": 5, "S": 43, "Te": 52}, "structure": {"method": "A learned potential's quench, last relaxed in r²SCAN+rVV10 by our DFT code.", "cubic_cell_side_angstrom": 14.593, "positions_angstrom": {"Ge": [[2.9, 3.71, 9.25], [12.84, 12.68, 8.65], [6.0, 2.85, 10.49], [4.74, 5.96, 11.11], [3.82, 13.97, 1.52]], "S": [[1.84, 8.92, 0.76], [6.45, 14.47, 5.15], [1.85, 13.43, 10.03], [6.78, 11.37, 12.78], [2.79, 5.78, 10.05], [13.59, 0.11, 9.25], [8.16, 3.87, 1.01], [0.25, 7.15, 4.97], [7.75, 13.47, 10.19], [5.86, 8.39, 9.2], [13.02, 12.08, 3.46], [8.66, 11.64, 5.83], [5.73, 13.66, 10.19], [7.05, 1.78, 8.82], [1.45, 3.88, 13.11], [0.08, 10.93, 2.75], [3.9, 3.68, 7.28], [3.01, 8.75, 13.72], [3.89, 9.77, 4.06], [9.1, 11.95, 0.24], [2.65, 5.43, 13.64], [4.33, 8.3, 7.85], [6.47, 5.02, 10.1], [5.82, 13.62, 6.86], [2.24, 13.17, 8.02], [13.43, 11.23, 10.22], [5.12, 8.17, 11.15], [2.6, 14.49, 14.39], [0.9, 12.17, 1.44], [4.65, 5.02, 13.12], [4.79, 12.02, 1.08], [13.87, 12.17, 6.74], [4.81, 5.89, 4.72], [6.82, 2.1, 12.42], [10.82, 11.73, 1.34], [5.54, 0.83, 1.85], [2.79, 13.69, 3.54], [10.62, 13.0, 8.47], [6.86, 7.65, 2.46], [9.34, 7.87, 10.04], [3.87, 2.3, 10.7], [7.22, 8.16, 6.17], [0.76, 3.01, 9.11]], "Te": [[13.99, 4.78, 10.08], [13.83, 3.93, 1.86], [10.58, 5.87, 10.57], [9.18, 2.4, 11.87], [9.24, 0.07, 2.98], [0.31, 8.96, 8.41], [4.69, 2.29, 3.54], [5.5, 11.49, 3.47], [9.04, 8.28, 13.73], [9.53, 7.79, 5.47], [3.38, 10.72, 8.01], [0.81, 1.59, 5.98], [5.17, 13.15, 12.58], [0.87, 0.58, 3.33], [8.8, 3.38, 8.29], [1.22, 2.34, 0.58], [9.83, 10.77, 7.94], [13.82, 7.82, 12.91], [11.32, 9.62, 10.37], [11.66, 1.48, 8.64], [3.22, 1.2, 7.13], [8.0, 3.63, 5.65], [2.17, 10.66, 5.46], [2.01, 5.61, 3.26], [11.26, 13.76, 12.11], [11.89, 4.35, 14.26], [1.49, 8.67, 11.65], [0.53, 6.82, 1.07], [12.3, 4.31, 6.76], [6.42, 8.33, 0.27], [12.33, 10.13, 14.54], [11.84, 1.62, 5.77], [11.38, 1.72, 2.54], [12.68, 3.05, 11.82], [9.85, 9.64, 3.38], [12.46, 6.34, 4.92], [6.39, 5.21, 2.87], [2.83, 11.74, 11.43], [9.3, 14.22, 13.99], [7.84, 11.08, 10.56], [12.3, 10.85, 5.35], [10.09, 4.3, 2.28], [8.83, 0.75, 5.66], [10.43, 7.68, 1.42], [12.3, 8.0, 8.28], [3.68, 4.05, 1.6], [9.17, 5.04, 12.88], [6.28, 5.95, 6.61], [14.49, 11.65, 13.72], [1.24, 6.67, 7.11], [6.38, 11.21, 6.53], [13.59, 14.3, 13.39]]}}, "density": {"method": "The volume that VASP's r²SCAN+rVV10 gave after the learned potential's quench.", "known_error": "It was about 4% under the measured density in 32 chalcogenide glasses and films.", "g_per_cm3": 4.48}, "thermal_conductivity": {"method": "Calculated by the harmonic theory of Allen and Feldman, in r²SCAN+rVV10 without spin, by our plane-wave PAW DFT code. That relaxed the cell's atoms again at its volume, to 0.003 eV/Å, and found its force constants by perturbation theory, at 300 eV and Γ. They were interpolated to 4×4×4 wavevectors, with the long-ranged forces of the Born charges. A mode's diffusivity sums its couplings to the others by the heat flux, and we gave that sum's delta function a Gaussian's standard deviation of 0.38 meV, which is four spacings of the lower half of the modes. The modes have Bose–Einstein statistics, and the structure is frozen at every temperature. Anharmonicity, the long free paths of sound waves, any electrons' heat and a film's interfaces are left out.", "known_error": "It usually reads low, and it failed its check on changes. For about 35 chalcogenide glasses and films at room temperature, it gave a median of about 0.75 of the measured value, and 0.6 to 1.15 for eight in ten. Most bulk selenides read about 0.7, as did Ge₂Sb₂Te₅, the best-measured film, while one laboratory's films and two Te-rich glasses mostly read high. It followed the changes among bulk Ge–Ga–Se glasses, but among like tellurides it did worse than assuming none. Other temperatures are unchecked, and many such glasses soften or crystallise below 600 K.", "at_300_k_w_per_m_k": 0.145, "along_x_y_and_z_at_300_k_w_per_m_k": [0.147, 0.144, 0.143], "by_temperature_w_per_m_k": {"100 K": 0.133, "150 K": 0.14, "200 K": 0.143, "250 K": 0.144, "300 K": 0.145, "400 K": 0.145, "500 K": 0.146, "600 K": 0.146}}, "dielectric_response": {"method": "Perturbation theory in r²SCAN+rVV10 by our DFT code, on one shifted k-point, with the ions' part from the harmonic modes at Γ. One soft mode can dominate that part in a cell.", "known_error": "These weren't checked against measurements, and defect levels in a quenched cell's gap can inflate them. In 99 chalcogenide cells the electronic constant was a median 6% above that of a method in VASP, and the static one 9%. In this cell, the program warned that the k-points may be too few for this response.", "electronic_dielectric_constant": 12.5, "static_dielectric_constant": 25.8, "mean_born_charges_e": {"Ge": 3.08, "S": -1.3, "Te": 0.78}}, "run_times": ["r²SCAN+rVV10 relaxation, perturbation theory with a field and Allen–Feldman sums in our DFT code (100 atoms): 753 s on 16 vCPUs (AMD EPYC)."]}